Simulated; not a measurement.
{"formula": "InAl3As4", "space_group": "P-43m", "property": "Seebeck coefficient against doping and temperature", "of": {"carriers": "holes"}, "method": {"name": "Boltzmann equation at a constant relaxation time, on r²SCAN's bands with spin–orbit coupling", "program": "The DFT code and BoltzTraP2 26.3.1"}, "notes": ["BoltzTraP2 interpolated the bands from 142 k-points that symmetry leaves distinct, and misses further points near the edges by about 1 meV.", "Each mass is that of one parabolic band with as many holes and the same conductivity or Seebeck coefficient.", "While one sign of carrier conducts, the coefficient depends on how the relaxation time changes with energy, and not on its length. The second set of values has scattering in proportion to the density of states, which in doped crystals missed measurements by more, nearly always falling short, and sometimes had the wrong sign.", "Doping only moves the Fermi level in the static crystal's bands, which is crude at 10²¹ per cm³. Phonon drag and polarons are left out, and whether the crystal can be so doped or so heated isn't calculated.", "The remaining notes are on the crystal's structure and ground state.", "The gap in r²SCAN is typically 20 to 30% too narrow, by our tests."], "caution": "Some of these results are doubtful; see the notes after them.", "structure": {"cell": {"a": 5.78}, "sites": [["In", "1a", 0, 0, 0], ["Al", "3c", 0, 0.5, 0.5], ["As", "4e", 0.2606, 0.2606, 0.2606]], "relaxed_in": "r²SCAN", "starting_structure": "an ordered model of a disordered alloy, made by putting other elements into a structure from the Materials Project or the Crystallography Open Database and relaxing it with the learned potential PET-OMat"}, "values": {"net_doping_per_cm3": [1e+18, 1e+19, 1e+20, 1e+21], "seebeck_coefficient_microvolt_per_K": {"300 K": [512, 317, 146, 51], "600 K": [623, 426, 238, 99], "900 K": [692, 494, 301, 139]}, "seebeck_coefficient_with_scattering_by_density_of_states_microvolt_per_K": {"300 K": [447, 254, 92, 26], "600 K": [548, 352, 169, 53], "900 K": [612, 414, 225, 81]}, "conductivity_over_relaxation_time_1e18_per_ohm_m_s": {"300 K": [0.043, 0.43, 4.2, 39], "600 K": [0.041, 0.41, 4.1, 39], "900 K": [0.04, 0.4, 4.0, 39]}, "undoped_seebeck_coefficient_microvolt_per_K": {"900 K": -259}, "undoped_seebeck_coefficient_with_scattering_by_density_of_states_microvolt_per_K": {"900 K": -462}, "undoped_conductivity_over_relaxation_time_1e18_per_ohm_m_s": {"900 K": 0.00018}, "undoped_carriers_of_each_sign_per_cm3": {"900 K": 1700000000000000.0}, "fermi_level_below_the_valence_band_top_eV": {"300 K": [-0.09, -0.02, 0.06, 0.25], "600 K": [-0.23, -0.11, 0.02, 0.24], "900 K": [-0.41, -0.23, -0.04, 0.22]}, "conductivity_mass_in_electron_masses": {"300 K": [0.65, 0.66, 0.67, 0.72], "600 K": [0.68, 0.68, 0.69, 0.72], "900 K": [0.7, 0.7, 0.71, 0.73]}, "seebeck_mass_in_electron_masses": {"300 K": [1.2, 1.2, 1.3, 1.7], "600 K": [1.4, 1.4, 1.4, 1.8], "900 K": [1.5, 1.6, 1.6, 1.8]}, "highest_power_factor_over_relaxation_time_1e10_W_per_m_K2_s": {"300 K": 10, "600 K": 38, "900 K": 74}, "doping_at_that_power_factor_per_cm3": {"300 K": 1e+21, "600 K": 1e+21, "900 K": 1e+21}, "seebeck_coefficient_at_that_power_factor_microvolt_per_K": {"300 K": 51, "600 K": 99, "900 K": 139}, "with_a_coefficient_of_at_least_100_microvolt_per_K": {"highest_power_factor_over_relaxation_time_1e10_W_per_m_K2_s": {"300 K": 9.8, "600 K": 38}, "doping_at_that_power_factor_per_cm3": {"300 K": 2e+20, "600 K": 1e+21}, "seebeck_coefficient_at_that_power_factor_microvolt_per_K": {"300 K": 101, "600 K": 100}}, "gap_of_these_bands_eV": 1.77}, "ground_state": {"method": "r²SCAN", "program": "dft", "energy_above_hull_meV_per_atom": 11, "magnetic_order": "none"}, "notes_on_the_results": {"notes": ["The bands have a gap of 1.77 eV, against a gap of 1.88 eV without spin–orbit coupling.", "Within 0.3 eV of their top, the valence bands have maxima at Γ (one valley, shared by 2 bands).", "The undoped values hang on the gap, and the coefficient above all on the assumption that electrons and holes have the same relaxation time. At 900 K they hold only for a perfect crystal, since a real one's defects can outnumber so few carriers. At 900 K the coefficient can be tens of μV/K off, since the sums count no state over 18 kT from the Fermi level. At 300 and 600 K the gap is too wide for the sums to give them.", "The highest power factor is sought among the dopings of 10¹⁷ to 10²¹ per cm³ that give the coefficient the carriers' own sign, and leave the Fermi level within 0.5 eV of the gap. At 300, 600 and 900 K it is still rising at one of those limits. At 300 and 600 K its coefficient is under 100 μV/K in size, so the carriers' own conduction of heat would leave a poor thermoelectric."], "on_the_method": {"known_error": "In our only tests with gaps over 1 eV in r²SCAN, on three oxides and TiCoSb, whose gaps reach 2.2 eV, it fell short of all 14 measured coefficients, typically by a third."}}, "run_times": {"this_property": ["r²SCAN+SOC single point with band energies, 2 runs (8 atoms, 54 k-points): 13 s (bands at 2 k-points) and 27 s (bands at 19 k-points) on 4 vCPUs (Intel Xeon).", "r²SCAN+SOC single point with band energies, 2 runs (8 atoms, 54 k-points): 19 s (bands at 67 k-points) and 20 s (bands at 82 k-points) on 16 vCPUs (AMD EPYC).", "BoltzTraP2, band interpolation and Boltzmann transport (8 atoms, 24 bands, 142 irreducible k-points): 12 s on 4 vCPUs (AMD EPYC).", "BoltzTraP2, band interpolation and search for valleys (8 atoms, 24 bands, 142 irreducible k-points): 13 s on 4 vCPUs (AMD EPYC).", "Together these used 15 vCPU-minutes."]}}